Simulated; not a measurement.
{"formula": "Mg2TeS", "space_group": "P3m1", "property": "point defect", "of": {"defect": "interstitial Mg"}, "method": {"name": "r²SCAN+rVV10 supercell at one k-point, searched from several starting structures in PBEsol, corrected for its size, and set against HSE06's band edges", "program": "VASP 6.6.1, with our DFT code for the band edges and the permittivity, and pydefect 0.10.1 for the correction"}, "notes": ["Charges from +2 to 0 were calculated, in a supercell of 48 atoms whose images lie 11.0 Å apart. There, at one mean-value k-point, away from Γ, VASP relaxed seven defect structures with PBEsol, and then, with r²SCAN+rVV10, the best at each charge that the defect held. A relaxation stops, often at its first step in the second functional, once it is predicted to gain under 4 meV more in the first or 8 meV in the second, and that gain is counted. One that runs out of steps may have up to 50 meV left. The size correction (after Kumagai and Oba) uses a static permittivity of 7.0 to 7.7 by axis.", "Only its likeliest places were calculated, so a lower one may have been missed. Only the nearest neighbours are listed, so longer bonds may be left out.", "The remaining notes are on the crystal's structure and ground state.", "The gap in r²SCAN+rVV10 is typically 20 to 30% too narrow, by our tests.", "With spin–orbit coupling a gap in r²SCAN+rVV10 is usually too narrow, so it needn't be nearer the real one than the gap without."], "caution": "Some of these results are doubtful; see the notes after them.", "values": {"host_band_gap_eV": 2.4, "stable_charges": [2, 1], "further_charges_may_be_stable": true, "transition_levels": [{"charges": "+2/+1", "above_valence_band_eV": null, "below_conduction_band_eV": null}], "formation_energy_with_fermi_level_at_valence_band_top_eV": {"+2": -1.68, "+1": null}, "formation_energy_with_fermi_level_in_mid_gap_eV": 0.72, "growth_for_these_energies": {"favours_the_defect": "most", "chemical_potentials_from_elements_at_0_K_eV": {"Mg": 0.0}, "in_equilibrium_with": ["the phases into which the crystal would decompose, in its place", "elemental Mg"]}, "opposite_growth": {"chemical_potentials_from_elements_at_0_K_eV": {"Mg": -1.97}, "in_equilibrium_with": ["the phases into which the crystal would decompose, in its place", "solid MgTe from the Materials Project", "solid MgTe₂ from the Materials Project"], "adds_to_formation_energy_eV": 1.97}, "unpaired_electrons": {"+2": 0, "+1": 1}}, "structure": {"cell": {"a": 4.275, "c": 6.96}, "sites": [["Mg", "1a", 0, 0, 0], ["Mg", "1b", "1/3", "2/3", 0.4371], ["Te", "1a", 0, 0, 0.5984], ["S", "1b", "1/3", "2/3", 0.0867]], "relaxed_in": "r²SCAN+rVV10", "starting_structure": "a calculated one from the Open Quantum Materials Database"}, "ground_state": {"method": "r²SCAN+rVV10", "program": "our DFT code", "energy_above_hull_meV_per_atom": 91, "magnetic_order": "none"}, "notes_on_the_results": {"notes": ["Aligned by the mean electrostatic potential, HSE06's valence-band top lies 0.30 eV below r²SCAN+rVV10's, and its conduction-band bottom 0.03 eV above r²SCAN+rVV10's, whose gap is 2.07 eV with the supercell's settings. These values leave out spin–orbit coupling, which narrows the ground state's gap by 0.27 eV. Unless it is said below, a deep level stays put while those edges move, so its depth changes by that edge's shift.", "It isn't known whether the defect can turn negative.", "At a charge of +2, it has 3 Te at 2.84 to 2.86 Å, 3 S at 2.84 to 2.91 Å and 3 Mg at 3.09 Å. At a charge of +1 the defect has the localised electron. 29% of its orbital is on one Mg, with 28% in all on three S and 12% in all on two Te nearby. The Mg's 3 bonds to Te, of 2.84 to 2.86 Å, shorten by 0.07 Å, and its 3 bonds to S, of 2.84 to 2.91 Å, lengthen by 0.45 Å. The Mg moves 0.35 Å relative to those neighbours.", "At a charge of 0 it or the atoms near it can rearrange, but the best such structure that was found misses being stable by 0.15 eV where it comes nearest: it has 3 Te at 2.80 Å and 5 Mg at 2.91 to 3.40 Å.", "These energies put the crystal 91 meV per atom above its competing phases of other formulas, so it is taken as level with them, which narrows the chemical potentials' range or fixes them.", "The following capture's numbers are only for information, and aren't settled, since the energy of one of its two charges isn't. At a charge of +1 the defect can capture a hole from the valence-band top, which frees 1.50 eV. The atoms then move, by 5.9 amu^½ Å in mass-weighted distance, and give 0.73 eV to phonons, so the emission peaks at 0.77 eV. Of that relaxation, 0.13 eV is the correction for the cell's size, mostly for the ions' polarisation beyond it. The motion and its forces are only those within the cell. By the forces that set off that motion, the phonons' mean energy is 28 meV, and so the Huang–Rhys factor is 26. That makes the band 0.34 eV wide at half its height in the cold, and 0.48 eV at 300 K. The two states' parabolas cross 0.20 eV up, which is the classical barrier to capture without light. Any error in HSE06's gap passes into these energies.", "These further numbers aren't settled. By r²SCAN+rVV10's own states, at +2, +1 and 0, without the trapped one, (+1/0) lies 0.16 eV below the conduction-band bottom.", "At a charge of +1 the electron is loosely trapped. In our tests such ones came out up to 1.1 eV deeper than in HSE06, so that charge's energy and levels aren't settled. Whether a charge more negative than +1 is stable isn't known, since that turns on an energy that this method can't give.", "These numbers aren't settled, and are only for information. With the Fermi level at the valence-band top, the formation energy came out at −0.19 eV at a charge of +1 and 2.14 eV or less at 0. A bound isn't a run's energy, but that of the next charge with a weakly bound carrier added. A localised carrier's energy is from an orbital of the distorted cell without it, and moves with its band edge from r²SCAN to HSE06. Counted from the valence-band top, the runs put the level (+2/+1) at 1.50 eV.", "With the Fermi level less than 0.84 eV above the valence-band top its energy is below zero, so it would form until it had pushed the Fermi level back. No growth is in equilibrium with so unstable a crystal. Its own atoms' chemical potentials are on average 0.09 eV higher than those that are used, and one element's may be many times that, which would shift the formation energies, but not the levels.", "The remaining notes are on the crystal's structure and ground state.", "Another structure of this formula, one from Alexandria in space group I-42d, lies 35 meV per atom below the crystal."], "on_the_method": {"known_error": "This sort of defect wasn't checked systematically, but donors' levels deeper than 0.1 eV were 0.4 eV from measured ones on average, and anion vacancies' 0.6 eV; formation energies were 0.5 eV off for Schottky and Frenkel pairs, nearly all in halides, and a like calculation of neutral oxygen vacancies was 0.8 eV off."}}, "run_times": {"this_property": ["Our DFT code, r²SCAN single point, 2 runs (4 atoms): 9 s (108 k-points) and 10 s (450 k-points) on 4 vCPUs (AMD EPYC).", "Our DFT code, r²SCAN single point with band energies, 2 runs (4 atoms, 108 k-points): 6 s (bands at 3 k-points) and 11 s (bands at 69 k-points) on 4 vCPUs (AMD EPYC).", "Our DFT code, HSE06 single point (4 atoms, 108 k-points): 23 s on 16 vCPUs (Intel Xeon).", "Our DFT code, r²SCAN single point with band energies (4 atoms, 240 k-points, bands at 4 k-points): 4 s on 4 vCPUs (Intel Xeon).", "Our DFT code, r²SCAN DFPT Γ-point phonons, permittivity and Born charges with their ground state (4 atoms, 196 k-points, further k-points of its own for the field's response): 49 s on 4 vCPUs (Intel Xeon).", "pydefect, finite-size charge corrections, 10 runs: 2 to 4 s each on 4 vCPUs (AMD EPYC), summing to 26 s.", "Its runs, timed or not, include those on the perfect crystal, and any on an element, but not those behind its hull of competing phases."]}}